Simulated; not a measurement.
{"material": "amorphous Al₇₈Hf₁₁Ti₁₁ oxide", "family": "amorphous high-κ oxides", "design": {"base": "Al", "second": "Hf", "second_percent": 11, "third": "Ti", "third_percent": 11, "fourth": null, "fourth_percent": 0, "nitrogen": 0}, "nominal_atomic_percent": {"Al": 29.89, "Hf": 4.21, "O": 61.69, "Ti": 4.21}, "method": "One cell of this glass, which learned potentials quenched from the melt and DFT then relaxed. One cell's values scatter about the glass's. Springs kept the hot anions from pairing. So fast a quench leaves more disorder than a real glass has, and the composition may really crystallise or unmix. VASP then calculated the cells in r²SCAN+rVV10 at one k-point, without spin. A cell counts as relaxed if no force is over 0.15 eV/Å. A learned potential proposes how the ions follow a strain or a field, and directions in which it slides are pinned. That can leave one cell's modulus a fifth too high. The moduli are Voigt's averages, an upper bound. Neighbours are counted within 1.32 times the cation's usual distance to its three nearest anions, and their means are over the cations. The mean bond length averages each kind of bond's median. The formation energy is from the elements' crystals and molecules, whose runs had their own cutoff and k-meshes, with no correction. The electrons' responses are plain r²SCAN's. The spectrum is of independent electrons on a finer mesh, with the empty bands raised by HSE06's shift. Tauc's line is fitted where α is 30,000 to 100,000 per cm, and no gap is given where it ends well below the cells' lowest transitions. The index is at 633 nm, from ε∞ in a finite field, with that spectrum's dispersion.", "check_against_measurements": {"summary": "Against measurements on dense films and bulk glasses of oxides and oxynitrides, this method's mean error, and its root-mean-square error in a change, were: density 1% low and 5% (45 cases); Young's modulus 18% low and 21% (29 cases); index 1% high and 3% (34 cases); dielectric constant κ 3% low and 37% (76 cases); Tauc gap 13% low and 23% (31 cases, and 1 with no value). Over amorphous materials of all sorts, they were 1% high and 2% for 50 bond lengths, and 1% high and 13% for 53 coordination numbers. No formation energy or thermal conductivity was compared.", "properties": {"density": {"bar": "met", "least_change_taken_as_resolved": "12%"}, "Young's modulus": {"bar": "missed, with an error in a change of 21% (23% among films), against a bar of 11% and 64% for predicting no change", "least_change_taken_as_resolved": "26%"}, "refractive index": {"bar": "missed, with an error in a change of 4.1% among films, against a bar of 3.5% and 19% for predicting no change", "least_change_taken_as_resolved": "7%"}, "dielectric constant κ": {"bar": "missed, with an error in a change of 37% (45% among films), against a bar of 15% and 90% for predicting no change", "least_change_taken_as_resolved": "57%"}, "Tauc gap": {"bar": "missed, with an error in a change of 23%, against a bar of 9% and 39% for predicting no change", "least_change_taken_as_resolved": "26%"}, "mean bond length": {"bar": "missed, with an error in a change of 2.7% among films, against a bar of 2% and 22% for predicting no change", "least_change_taken_as_resolved": "4%"}, "mean coordination number": {"bar": "missed, with an error in a change of 13% (15% among films), against a bar of 10% and 69% for predicting no change", "least_change_taken_as_resolved": "17%"}}}, "atoms_in_the_cell": {"Al": 30, "Hf": 4, "O": 61, "Ti": 4}, "density_g_per_cm3": 4.344, "youngs_modulus_gpa": 191.79, "mean_coordination": 5.158, "mean_bond_length_angstrom": 1.885, "formation_energy_ev_per_atom": -3.319, "static_dielectric_constant": 12.859, "refractive_index": 1.851, "tauc_gap_ev": 4.547, "bulk_modulus_gpa": 158.802, "shear_modulus_gpa": 73.838, "electronic_dielectric_constant": 3.344, "hse06_gap_between_levels_at_gamma_ev": 3.8, "failures": [], "structure_from_the_learned_potential": {"cubic_cell_side_angstrom": 10.099, "positions_angstrom": {"Al": [[0.503, 3.605, 2.491], [2.438, 6.814, 8.958], [3.179, 2.93, 1.003], [1.055, 0.651, 8.732], [3.912, 0.035, 0.573], [9.615, 0.019, 6.055], [5.424, 4.74, 2.644], [8.362, 8.1, 0.973], [0.931, 5.417, 4.921], [6.178, 5.262, 5.264], [1.24, 9.134, 1.59], [7.281, 2.514, 6.655], [4.118, 9.743, 3.785], [3.212, 6.601, 6.464], [6.084, 2.248, 1.106], [4.692, 2.618, 8.61], [4.109, 9.471, 7.95], [1.932, 3.788, 7.913], [5.965, 7.005, 7.248], [6.309, 0.015, 5.989], [7.107, 9.181, 3.272], [2.801, 0.482, 6.039], [8.765, 7.724, 5.402], [8.905, 0.911, 1.245], [1.58, 8.376, 4.244], [1.751, 1.515, 3.581], [9.481, 2.988, 9.092], [9.8, 5.469, 0.013], [0.501, 2.502, 5.947], [9.64, 8.026, 8.405]], "Hf": [[8.114, 2.498, 3.776], [2.511, 5.872, 2.097], [8.837, 5.204, 6.991], [6.674, 9.885, 9.076]], "O": [[6.491, 3.186, 2.516], [2.116, 9.936, 0.23], [3.476, 1.359, 4.248], [6.435, 1.746, 5.146], [1.003, 4.854, 1.139], [4.912, 4.119, 4.491], [4.883, 8.813, 9.821], [0.426, 4.46, 8.772], [8.441, 5.971, 8.884], [2.93, 2.899, 6.434], [2.613, 5.476, 7.748], [5.861, 3.305, 9.792], [5.745, 9.385, 4.343], [9.586, 9.324, 1.317], [4.556, 0.505, 6.421], [5.473, 3.1, 7.101], [3.355, 6.749, 0.359], [4.402, 1.631, 1.273], [7.964, 9.317, 5.868], [1.521, 7.61, 2.546], [7.878, 0.615, 2.972], [1.638, 4.767, 3.513], [5.812, 8.748, 7.426], [4.375, 6.613, 2.725], [8.208, 3.416, 7.906], [0.531, 4.306, 6.235], [2.024, 6.743, 5.199], [9.843, 1.393, 9.839], [7.312, 6.523, 6.185], [0.105, 8.758, 5.053], [8.168, 7.868, 3.664], [8.56, 4.017, 0.25], [8.914, 1.779, 5.808], [1.557, 9.969, 3.086], [3.903, 4.296, 1.796], [8.943, 6.514, 1.354], [2.518, 0.201, 7.783], [3.043, 9.041, 5.011], [3.078, 3.108, 9.282], [4.741, 0.852, 9.01], [9.431, 6.115, 4.741], [7.035, 0.935, 7.563], [6.65, 5.677, 3.605], [9.632, 7.107, 6.955], [7.214, 1.013, 0.5], [10.047, 9.659, 7.798], [9.368, 2.287, 2.134], [6.138, 5.776, 1.09], [3.299, 7.838, 7.758], [8.996, 4.344, 3.102], [0.749, 7.191, 9.46], [8.156, 8.509, 9.351], [1.871, 2.428, 2.023], [0.523, 2.677, 4.149], [7.538, 4.058, 5.591], [4.87, 6.298, 6.03], [1.167, 0.876, 5.575], [5.915, 5.862, 8.537], [4.118, 9.18, 2.102], [6.743, 8.454, 1.622], [0.767, 2.27, 7.798]], "Ti": [[5.008, 7.427, 1.238], [8.375, 6.016, 3.113], [6.943, 4.94, 9.716], [4.538, 2.639, 5.499]]}}, "structure_relaxed_by_dft": {"cubic_cell_side_angstrom": 10.095, "positions_angstrom": {"Al": [[0.499, 3.609, 2.482], [2.436, 6.814, 8.953], [3.178, 2.915, 1.013], [1.056, 0.652, 8.726], [3.911, 0.026, 0.573], [9.609, 0.014, 6.048], [5.423, 4.735, 2.651], [8.359, 8.1, 0.959], [0.924, 5.415, 4.914], [6.176, 5.251, 5.264], [1.234, 9.13, 1.59], [7.276, 2.508, 6.657], [4.113, 9.741, 3.775], [3.209, 6.605, 6.456], [6.091, 2.246, 1.11], [4.696, 2.619, 8.613], [4.104, 9.474, 7.941], [1.933, 3.789, 7.911], [5.964, 7.003, 7.246], [6.307, 0.013, 5.986], [7.104, 9.181, 3.265], [2.799, 0.469, 6.03], [8.762, 7.715, 5.395], [8.898, 0.916, 1.244], [1.58, 8.371, 4.236], [1.734, 1.514, 3.595], [9.476, 2.987, 9.087], [9.802, 5.48, 0.006], [0.495, 2.503, 5.952], [9.635, 8.021, 8.393]], "Hf": [[8.126, 2.503, 3.781], [2.516, 5.861, 2.098], [8.839, 5.198, 6.992], [6.663, 9.874, 9.072]], "O": [[6.497, 3.187, 2.515], [2.112, 9.931, 0.23], [3.472, 1.357, 4.25], [6.431, 1.748, 5.149], [1.002, 4.85, 1.131], [4.915, 4.106, 4.489], [4.891, 8.799, 9.819], [0.419, 4.461, 8.757], [8.438, 5.972, 8.88], [2.935, 2.919, 6.441], [2.608, 5.479, 7.742], [5.86, 3.301, 9.794], [5.741, 9.389, 4.335], [9.578, 9.326, 1.315], [4.552, 0.517, 6.418], [5.475, 3.097, 7.103], [3.347, 6.745, 0.363], [4.409, 1.62, 1.273], [7.96, 9.303, 5.87], [1.521, 7.602, 2.543], [7.888, 0.618, 2.973], [1.631, 4.757, 3.509], [5.803, 8.749, 7.41], [4.371, 6.597, 2.736], [8.2, 3.409, 7.907], [0.529, 4.303, 6.224], [2.021, 6.742, 5.189], [9.84, 1.394, 9.829], [7.309, 6.511, 6.187], [0.105, 8.755, 5.042], [8.146, 7.854, 3.668], [8.552, 4.026, 0.245], [8.908, 1.768, 5.82], [1.555, 9.964, 3.084], [3.908, 4.287, 1.793], [8.944, 6.517, 1.345], [2.518, 0.211, 7.776], [3.046, 9.033, 5.007], [3.08, 3.104, 9.284], [4.743, 0.847, 9.005], [9.421, 6.11, 4.73], [7.028, 0.933, 7.557], [6.642, 5.676, 3.61], [9.631, 7.097, 6.944], [7.214, 1.011, 0.497], [10.048, 9.652, 7.789], [9.357, 2.306, 2.114], [6.135, 5.778, 1.104], [3.295, 7.841, 7.753], [8.986, 4.35, 3.101], [0.745, 7.184, 9.453], [8.154, 8.507, 9.335], [1.874, 2.43, 2.041], [0.492, 2.672, 4.149], [7.543, 4.05, 5.588], [4.867, 6.282, 6.036], [1.173, 0.884, 5.561], [5.915, 5.888, 8.559], [4.112, 9.165, 2.099], [6.744, 8.454, 1.617], [0.772, 2.273, 7.792]], "Ti": [[5.009, 7.419, 1.241], [8.362, 6.019, 3.098], [6.945, 4.935, 9.721], [4.531, 2.627, 5.503]]}}, "run_times": ["melt and quench on the learned potential PET-MAD-S 1.6 (with VASP's single points, to correct its pressure), 6 runs (99 to 102 atoms): 4,633 to 5,154 s each on 4 vCPUs (AMD EPYC, Intel Xeon).", "r²SCAN+rVV10 relaxation in VASP, 6 runs (99 to 102 atoms): 173 to 765 s each on 16 vCPUs (AMD EPYC, Intel Xeon).", "r²SCAN response to a field in VASP, 4 runs (99 to 102 atoms): 900 to 1,780 s each on 16 vCPUs (AMD EPYC).", "r²SCAN+rVV10 force constants in VASP, 4 runs (99 to 102 atoms): 479 to 1,392 s each on 16 vCPUs (AMD EPYC).", "r²SCAN+rVV10 elastic constants in VASP, 6 runs (99 to 102 atoms): 659 to 1,935 s each on 16 vCPUs (AMD EPYC, Intel Xeon).", "HSE06 levels in VASP, 4 runs (99 to 102 atoms): 135 to 185 s each on 16 vCPUs (AMD EPYC).", "r²SCAN optical spectrum in VASP, 4 runs (99 to 102 atoms): 279 to 729 s each on 16 vCPUs (AMD EPYC, Intel Xeon)."]}